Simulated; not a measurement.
{"fragment": "SiCl", "formula": "SiCl", "covered_by": "Si*, 25 in the cell, or 23.4 a nm²", "face": "Rh(211)", "about": "Part of a network of reactions for the thermal atomic layer deposition of Rh on itself. The slab was cut from the crystal at rev-vdW-DF2's lattice (a = 3.811 Å), and is 8.4 Å thick, with its lowest 50% of atoms held. It has (111) terraces three atoms wide, between (100) steps. In rev-vdW-DF2's tests of this slab with Cl, CO and an adatom, a finer k-mesh than the energies' moved an energy of adsorption by up to 0.02 eV (1.3%), a wider cell (where the site was the same) by 0.006 eV (0.4%), and more held layers by 0.03 eV (1.7%), where the percentages are of those energies' mean size. The clean slab has no moment in rev-vdW-DF2, but r²SCAN+rVV10 has a magnetic state that is 2 meV an atom lower, which isn't used.", "method": "Plane-wave PAW DFT in our DFT code. rev-vdW-DF2 made the structures and vibrations, from starts that learned potentials proposed, and r²SCAN+rVV10, optB88-vdW and RPBE are single points on those structures. optB88-vdW is close kin to rev-vdW-DF2, so their agreement shows little. RPBE has no dispersion, so it binds large fragments too weakly, to the slab and to each other. A star marks what is adsorbed. Energies are electronic, with no zero-point energy unless they say so. PET-MAD ran with D3 dispersion. The slab is Rh72, with its lowest 36 atoms held, in a cell of 1.07 nm² by 27.5 Å, with a dipole correction. Its k-mesh is 2×2 shifted for structures and 3×3 for energies, which are extrapolated from a Gaussian smearing of 0.2 eV. Each energy had a search for lower electronic states. rev-vdW-DF2's also tested for a magnet, and the other methods have spin only where it found one. In a bond or a structure the slab's atoms are marked (s) and the layer's (l), and z is from the slab's highest atom under the layer alone. Atoms count as bonded within 1.22 times the sum of their covalent radii plus 0.1 Å, and hollows of different stacking aren't told apart. Wavenumbers are with the slab held still, so by the reduced mass the stretch of a bond to one of its atoms is too low, by up to about half where that atom is much the lighter. The layer is held still too, so the stretch of a heavy atom's bond to one of its light atoms can be several times too low. The layer serves as the surface. Its atoms stay near their places in the lowest arrangement found in which all touch the slab, and none of the slab's moves by over about 1.8 Å. Each energy is taken against that layer alone. Whatever the equation names is added to the whole layer. Whether such a layer would form, or last at a process's temperature, isn't tested here.", "the_layer_alone_in_rev-vdW-DF2": {"copies_by_their_bonds": {"Si to 1 Rh": 9, "Si to 3 Rh": 5, "Si to 2 Rh": 5, "Si to 5 Rh": 4, "Si to 6 Rh": 2}, "contacts_of_bonding_length_between_copies": {"Si–Si": 55}, "copies_under_a_slab_atom": 2, "it_rebuilds_the_face": "It moves atoms of the slab by up to about 1.8 Å."}, "known_errors": ["Against 9 binding energies of H, O and small molecules on Ru, Rh and Ir, derived from measurements, the mean absolute error was 0.33 eV (29% of the mean size) in rev-vdW-DF2, 0.49 (43%) in r²SCAN+rVV10, 0.33 (29%) in optB88-vdW and 0.29 (25%) in RPBE. In rev-vdW-DF2, all of them were too strong. RPBE's error is mostly that of NH₃ and two alkanes, which it binds too weakly or not at all. In rev-vdW-DF2, 7 differences between them of over 0.2 eV (0.61 on average) were 25% off, and 100% had the right sign. So rev-vdW-DF2 missed our pass mark (0.2 eV and 25%, with differences under 50% off and 85% right in sign). Trends between faces are barely tested. No measured case had a halogen, a precursor or a large ligand, or was on Mo or a compound.", "That check is of clean faces. Among spectators only two values were checked, water's binding among O on Ru and CO's barrier to burning among O on Rh (with 0.44 of a layer, against the measured 0.5), and the mean absolute error was 0.18 eV (20% of the mean size) in rev-vdW-DF2, 0.33 (37%) in r²SCAN+rVV10, 0.18 (21%) in optB88-vdW and 0.27 (30%) in RPBE. These are too few for a pass.", "A lower arrangement may exist. A fragment that is no step's reactant has seldom had such a start.", "Of 161 random states and tops on covered faces, a search twice as long from another seed found one lower by over 0.1 eV for 29 (18%), by 1.12 eV at most, and only a higher one for 25. It found one for 1 of the 2 that had none.", "In 14 random cases with no spin in the narrower cells, VASP's r²SCAN+rVV10 gave the saddles' heights over their two ends within 0.008 eV of this program's on average (1.0% of their mean size), and 0.04 eV at worst."], "search": "The learned potential PET-MAD relaxed 40 starts, and then 16 changes to the lowest. Another learned potential relaxed the lowest again, with more starts. DFT relaxed 3 of the proposed structures.", "reaction": "SiH4(g) + HCl(g) → SiCl* + 2.5 H2(g)", "its_energy_eV": {"clean": {"rev-vdW-DF2": -3.66, "r²SCAN+rVV10": -3.98, "optB88-vdW": -3.52, "RPBE": -2.98}}, "in_rev-vdW-DF2": {"bonded": "Si to 1 Rh and 3 Si", "bonded_on_the_clean_face": "Si to 5 Rh", "bonds_to_the_slab_Å": {"Si1–Si(l)": [2.32, 2.39, 2.4], "Si1–Rh(s)": [3.02]}, "own_bonds_Å": {"Si1–Cl2": 2.09}, "bader_charge_e": -0.01, "bader_charges_e": {"Si1": 0.73, "Cl2": -0.73}, "work_function_eV": {"the_layer_alone": 4.79, "with_it": 4.96}, "wavenumbers_cm-1": "53 63 170 281 321 515"}, "doubts": ["Some of these results are doubtful; see the notes after them."], "notes_on_the_results": {"doubts": ["SiCl* moves distant atoms of the slab or the layer by up to 1.56 Å, so its energy may include a change of the face itself.", "In rev-vdW-DF2 2 of 3 starts of SiCl* didn't stay as they were. The lowest of those moved an atom of the surface by 2.6 Å, 3.32 eV below the given state, which may be short-lived."]}, "run_times": ["a search for a fragment's layers with the learned potential PET-MAD (97 atoms): 4,339 s on 16 vCPUs (AMD EPYC).", "anneals by molecular dynamics, and relaxations with a learned potential, and not DFT (97 atoms): 115 s on one shared H100.", "relaxations with a learned potential, and not DFT, 2 runs (97 to 99 atoms): 2 to 21 s each on one shared H100.", "rev-vdW-DF2 relaxation of a slab in our DFT code, 8 runs (97 to 99 atoms): 125 to 544 s each on 16 vCPUs (AMD EPYC, Intel Xeon).", "rev-vdW-DF2 single point on a slab in our DFT code, with a search for lower electronic states, 6 runs (97 to 99 atoms): 32 to 852 s each on 16 vCPUs (AMD EPYC, Intel Xeon).", "a search for a fragment's poses with the learned potential PET-MAD (99 atoms): 493 s on 16 vCPUs (Intel Xeon).", "r²SCAN+rVV10 single point on a slab in our DFT code, with a search for lower electronic states, 3 runs (97 to 99 atoms): 192 to 435 s each on 16 vCPUs (AMD EPYC, Intel Xeon).", "optB88-vdW single point on a slab in our DFT code, with a search for lower electronic states, 3 runs (97 to 99 atoms): 117 to 188 s each on 16 vCPUs (Intel Xeon).", "RPBE single point on a slab in our DFT code, with a search for lower electronic states, 3 runs (97 to 99 atoms): 57 to 87 s each on 16 vCPUs (AMD EPYC, Intel Xeon).", "rev-vdW-DF2 force constants of an adsorbate by finite differences in our DFT code (99 atoms): 742 s on 16 vCPUs (Intel Xeon)."]}